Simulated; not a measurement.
{"formula": "K4Sr(CN2)3", "space_group": "Im-3m", "property": "refractive index and optical absorption", "method": {"name": "r²SCAN by independent particles, moved to HSE06's gap, without excitons, local fields, phonons or spin–orbit coupling", "program": "dft", "known_error": "In our tests on 54 crystals with direct gaps over 1.2 eV, it missed the refractive index measured below the gap by 3% on average, while Abbe numbers were about a quarter too high, and absorption near the edge was often only half the measured."}, "notes": ["The remaining notes are on the crystal's structure and ground state.", "The gap in r²SCAN is typically 20 to 30% too narrow, by our tests."], "values": {"refractive_index_at_long_wavelengths": 1.77, "electronic_permittivity": 3.12, "refractive_index_at_589_nm": 1.81, "abbe_number": 27, "onset_of_direct_absorption_at_1_per_μm_eV": 5.36, "onset_above_band_gap_eV": 0.61, "onset_of_direct_absorption_at_10_per_μm_eV": 5.42, "direct_absorption_at_589_nm_per_μm": 0, "efficiency_of_an_ideal_solar_cell_0.5_μm_thick_by_direct_absorption_percent": 0.0}, "structure": {"cell": {"a": 7.778}, "sites": [["K", "8c", 0.25, 0.25, 0.25], ["Sr", "2a", 0, 0, 0], ["C", "6b", 0, 0.5, 0.5], ["N", "12e", 0.3411, 0, 0]], "relaxed_in": "r²SCAN", "starting_structure": "a calculated one, made by putting other elements into a structure from the Materials Project or the Crystallography Open Database and relaxing it with the learned potential PET-OMat"}, "ground_state": {"method": "r²SCAN", "program": "dft", "energy_above_hull_meV_per_atom": 5, "magnetic_order": "none"}, "notes_on_the_results": {"notes": ["Every transition is moved up by 0.82 eV, which makes the least direct gap 5.10 eV, as in HSE06. The band gap in HSE06 is 4.75 eV, and without phonons nothing is absorbed between the two.", "The transition across r²SCAN's least direct gap, at Γ, is forbidden or nearly so: its Kane energy 2|p|²/m is under 0.01 eV. The first transition at that point whose mean Kane energy is 1 eV or more lies 2.79 eV higher.", "Up to 12 eV, the mean ε₂, smoothed by 0.1 eV, has peaks of 5.8 at 6.0 eV, 2.2 at 7.8 eV, 2.2 at 9.1 eV and 2.9 at 11.3 eV.", "The onsets share the error of HSE06's gap. In our tests on crystals other than halides to which it gave 4 to 6 eV, HSE06 missed 14 measured band gaps by 0.4 eV on average, nearly always too narrow, and 28 edges of absorption by as much, either way."]}, "run_times": {"this_property": ["HSE06 single point with band energies (14 atoms, 3×3×3 k-mesh, bands at 3 k-points): 5 s on 16 vCPUs (AMD EPYC).", "r²SCAN single point with independent-particle optics (14 atoms, 5×5×5 k-mesh, 97 bands, k·p interpolation between the k-points): 24 s on 4 vCPUs (Intel Xeon).", "r²SCAN single point with independent-particle optics (14 atoms, 5×5×5 k-mesh, 1 k-point for the optics, 32 empty bands): 8 s on 4 vCPUs (Intel Xeon).", "Together these used 3.5 vCPU-minutes."]}}